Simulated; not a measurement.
{"title": "HF breaking the Si–O back bond of (*O)₃SiF, with NH₃ as the proton's relay, on bare α-quartz SiO₂(0001), closed by siloxane bridges (after 1 HF)", "sort": "cleavage of a back bond", "process": "chemical etching, by neutral molecules or atoms in a vacuum, with no ions, light or solvent", "equation": "(*O)₃SiF + HF(g) + NH₃(g) → (*O)₂SiF₂ + *OH + NH₃(g)", "notation": "A star marks an atom that is bound to the rest of the solid, a dot a dangling bond, and (g) one molecule or atom in the gas.", "surface": "bare α-quartz SiO₂(0001), closed by siloxane bridges. The surface had already been through (*O)₄Si + HF(g) → (*O)₃SiF + *OH. Each earlier step gave the lowest such product that a search found, whatever its barrier.", "molecules": ["HF, hydrogen fluoride", "NH₃, ammonia"], "series": [{"series": "A molecule breaks one of a surface atom's bonds (the etchant: HF; the surface: bare α-quartz SiO₂(0001), closed by siloxane bridges; the site: 1; the bond: to *O (a back bond); the atom's end groups: F; the atom's bonds to the solid: 3; the earlier steps: 1 × HF)", "what_changes": "the proton's relay", "here": "NH₃"}, {"series": "A molecule breaks one of a surface atom's bonds (the etchant: HF; the proton's relay: NH₃; the surface: bare α-quartz SiO₂(0001), closed by siloxane bridges; the site: 1; the atom's end groups at first: none; the kind of bond: one to the solid; the earlier steps' gas: HF)", "what_changes": "the number of earlier steps on that atom", "here": "1, (*O)₃SiF, bond to *O (a back bond)"}], "method": {"slab": "The slab was cut from the bulk crystal, with five planes of Si. Its lowest layers are held at the bulk's places, and their cut bonds are capped with OH. Its top was annealed with the learned potential PET-MAD-S 1.6, and r²SCAN+rVV10 then chose among several forms. For this record DFT relaxed all but the 56 held atoms of the slab's 128 (Si₃₅H₁₅O₇₇F), in a periodic cell of 12.88 by 12.88 Å at 120° (1.44 nm²) that is 25 Å high. The cell's sides and the held atoms' places were set beforehand, with our DFT code, another plane-wave PAW code.", "dft": "Plane-wave PAW DFT in VASP 6.6.1, with a cutoff of 500 eV, the Γ point alone, Gaussian smearing of 0.01 eV and a dipole correction. Each gas is one molecule in a box, at the same cutoff. The PAW datasets are VASP's F_GW_new, H_GW, N_GW_new, O_GW_new and Si, whose projectors are applied in real space on slabs. Structures were converged on r²SCAN+rVV10's own forces, to 0.03 eV/Å unless a doubt says otherwise, by our optimiser, in which a learned potential only chooses the next point. Each energy is then a single point from a fresh start, with its total moment held at a whole number. Where a closed shell on a slab had orbitals that polarise easily, or a narrow gap, a start with opposed moments was tried too, and a triplet if that won, if the gap was narrow or, in r²SCAN+rVV10, if one atom had filled and empty levels close together. A molecule with a small gap was tried at other total moments. Other methods began from r²SCAN+rVV10's moments, and on a slab kept an open shell's total. The lowest state is given, and that search can miss a lower one. The values in HSE06-D3(BJ), rev-vdW-DF2 and RPBE are such single points on r²SCAN+rVV10's structures, and not those methods' own minima or saddles. RPBE has no dispersion term, so can put a state that dispersion binds, as it does a large adsorbed molecule, far too high. Short launches in RPBE start each run, seed its spins, and print the charges of r²SCAN+rVV10's orbitals, which they then hold still. Their energies and forces, of which VASP can warn, aren't used. HSE06's exact exchange is on VASP's coarser grid (PRECFOCK = Fast), which by an estimate puts about 1% of such cases off by 0.02 to 0.05 eV, or over 10% of a small value.", "search": "Paths were searched with the potential PET-MAD (PET-MAD-S 1.6, learned from r²SCAN without spin), with D3(BJ) added. From 3 choices of reacting atoms it relaxed 179 poses with the bonds half made, tried to climb from 26 of them to saddles, and drove the bonds from 16 other starts, and found 23 paths, repeats included. 6 of the lowest paths were then tried in DFT. The record gives one that runs downhill from the gas if there is one, and otherwise the lowest, preferring those without side reactions. Each saddle has a negative curvature in DFT, and was followed down on both sides. A lower path, or another reaction altogether, may exist. Any barrier between the gas and the path's start wasn't searched for in DFT. Beside those counts, a second search from 40 new starts, with another learned potential, offered DFT two further paths. The path that is given came from it. The lowest product was also sought by a second search, from new starts. Adsorbed forms were then sought again, by 234 relaxations on PET-MAD, this time also keeping those in which a proton passes to a base. DFT relaxed none of the new forms.", "clusters": "A value “on a cluster” is the slab's in HSE06-D3(BJ), plus the named method's less HSE06-D3(BJ)'s on H9F2NO3Si2, which is cut from each structure around the reacting atoms, with H on its 5 cut bonds. A gas is its own cluster. Those runs are PySCF's, all-electron and scalar-relativistic (X2C), with density fitting and no counterpoise correction. The functionals are in x2c-TZVPPall with added diffuse functions, and the VV10 and rVV10 terms are evaluated on densities that were converged without them. CCSD(T) is on restricted Hartree–Fock orbitals in x2c-TZVPPall, with a frozen core, and without the empty natural orbitals that MP2 and HSE06 hardly fill. MP2 adds those orbitals and the step to x2c-QZVPPall with diffuse functions, without extrapolating. Whatever the cluster leaves out, such as most of a molecule's binding by dispersion, stays the hybrid's. As a test of the cut, the change from r²SCAN+rVV10 to HSE06-D3(BJ) in the barrier differs by 0.02 eV between cluster and slab, or 11% of that value. In six steps of deposition, ωB97M-V's values on a cluster lay a mean 0.07 eV (6%) from its values on the whole slab in our DFT code, mostly binding more, and 0.19 eV (25%) for one adsorption.", "zero_point_terms": "They are harmonic, from the vibrations of 12 atoms at and around the reacting bonds, with all the others held. DFT's are from central differences of 0.03 Å, which soften the turning of an X–H, so that a free H₂'s or HF's reads up to about 200i cm⁻¹. "}, "known_errors": ["Where 17 saddles from the same search were set against experiments, mostly for small molecules on silicon and metals, r²SCAN+rVV10's energy from the gas was off by 0.38 eV on average (70% of their mean size), and too low in 16. Against seven measured activation energies of eliminations from silanes, halodisilanes and germanes in the gas, r²SCAN+rVV10 with zero-point terms was off by 0.18 eV on average (8%), and missed our mark on the changes between like reactions (0.28 eV off, or about 100% of their mean size). On those molecules ωB97M-V (7%) and CCSD(T) (5%) met our marks. The highest step of one atom's removal didn't predict the measured activation energies of eight whole etches of Si and SiO₂, and missed our mark. Three of those, all by halogens or their atoms, had a stage for which no path to a stable product was found, and the other five were off by 0.8 eV on average (about 80%). These checks, and any counts of repeated searches, are from calculations in our DFT code, another code. The quickest 26 of 28 steps that were searched afresh in both codes had the same sort of outcome, though in one a search found only a part of the path. Their r²SCAN+rVV10 barriers and other energies differed by a mean 0.018 eV (under 2%), and by at most 0.05 eV but for two reaction energies (0.13 and 0.28 eV), whose searches probably found different products. The other 2 weren't compared.", "In a random 44 steps with a whole barrier, a harder search from another seed moved that by a mean 0.04 eV (3%), and lowered no highest saddle by over 0.05 eV, but in two it found only a barrier 0.3 or 0.5 eV (5 or 48%) higher. Of eight with a partial or stray path, it lowered one by 1.05 eV (75% of those barriers' mean). Of 11 with no barrier, it gave a saddle in one. ", "Energies are electronic ones, extrapolated to no smearing, with no zero-point, thermal or entropy terms and no spin–orbit coupling. They hold for this slab and coverage, and the slab's size wasn't varied for this case.", "A lower adsorbed form may still lie nearby. ", "A surface that earlier steps prepared may not be in its lowest form. "], "reacting_bonds": {"mechanism_searched": "The reacting Si atom gains F, and the O atom from which it parts gains H. The proton goes by way of NH₃, which takes it and gives up one of its own.", "site_and_mechanism": "by a relay", "bonds_to_form": ["Si64–F129", "N131–H130", "O120–H132"], "bonds_to_break": ["F129–H130", "N131–H132", "Si64–O120"]}, "outcome": "Two saddles were found on the path. The step's largest rise is from the path's start to the products apart.", "values": [{"quantity": "barrier", "definition": "The energy of saddle 2 less that of the path's start. It's the path's largest rise from a minimum to a later saddle.", "eV": {"r²SCAN+rVV10": 0.21, "CCSD(T) on a cluster": 0.37, "HSE06-D3(BJ)": 0.35, "rev-vdW-DF2": 0.22, "RPBE": 0.5, "ωB97M-V on a cluster": 0.31}, "agreement": "The slab's 3 methods with dispersion span 0.14 eV, or 67% of r²SCAN+rVV10's value.", "zero_point_term_to_add_eV": {"r²SCAN+rVV10": -0.04}}, {"quantity": "saddle's energy from the gas", "definition": "The energy of saddle 2 less that of the reactants apart. It's negative where the saddle lies below the gas's level.", "eV": {"r²SCAN+rVV10": -0.85, "CCSD(T) on a cluster": -0.47, "HSE06-D3(BJ)": -0.61, "rev-vdW-DF2": -0.76, "RPBE": 0.05, "ωB97M-V on a cluster": -0.59}, "agreement": "The slab's 3 methods with dispersion agree on the sign, and span 0.24 eV, or 28% of r²SCAN+rVV10's value. RPBE, without dispersion, has the opposite sign to r²SCAN+rVV10.", "zero_point_term_to_add_eV": {"r²SCAN+rVV10": 0.12}}, {"quantity": "reverse barrier", "definition": "The energy of saddle 1 less that of intermediate 2. It's the largest such rise on the way back from the path's end. Each method takes its own largest such value, among the sound states that it calculated, so in CCSD(T) on a cluster, HSE06-D3(BJ), RPBE and ωB97M-V on a cluster it's from the path's end to saddle 2.", "eV": {"r²SCAN+rVV10": 0.14, "CCSD(T) on a cluster": 0.18, "HSE06-D3(BJ)": 0.11, "rev-vdW-DF2": 0.11, "RPBE": 0.17, "ωB97M-V on a cluster": 0.14}, "agreement": "The slab's 3 methods with dispersion span 0.03 eV, or 21% of r²SCAN+rVV10's value.", "zero_point_term_to_add_eV": {"r²SCAN+rVV10": -0.1}}, {"quantity": "largest rise", "definition": "Each method's own largest rise from one state to a later one, between the reactants and the products, among the states that it calculated. In r²SCAN+rVV10 it's from the path's start to the products apart.", "eV": {"r²SCAN+rVV10": 0.73, "CCSD(T) on a cluster": 0.68, "HSE06-D3(BJ)": 0.79, "rev-vdW-DF2": 0.72, "RPBE": 0.5, "ωB97M-V on a cluster": 0.68}, "agreement": "The slab's 3 methods with dispersion span 0.07 eV, or 10% of r²SCAN+rVV10's value.", "zero_point_term_to_add_eV": {"r²SCAN+rVV10": -0.06}}, {"quantity": "adsorption energy", "definition": "The energy of the path's start less that of the reactants apart. It's negative where the gas binds, before it reacts. Only places near the reacting sites were searched.", "eV": {"r²SCAN+rVV10": -1.06, "CCSD(T) on a cluster": -0.84, "HSE06-D3(BJ)": -0.96, "rev-vdW-DF2": -0.98, "RPBE": -0.45, "ωB97M-V on a cluster": -0.9}, "agreement": "The slab's 3 methods with dispersion agree on the sign, and span 0.10 eV, or 9% of r²SCAN+rVV10's value. RPBE, without dispersion, has the same sign as r²SCAN+rVV10.", "zero_point_term_to_add_eV": {"r²SCAN+rVV10": 0.16}}, {"quantity": "reaction energy", "definition": "The energy of the products apart less that of the reactants apart. It's negative where the step releases energy. The surface after was relaxed from this path's end, and may not be in its lowest form.", "eV": {"r²SCAN+rVV10": -0.32, "CCSD(T) on a cluster": -0.16, "HSE06-D3(BJ)": -0.17, "rev-vdW-DF2": -0.26, "RPBE": 0.01, "ωB97M-V on a cluster": -0.22}, "agreement": "The slab's 3 methods with dispersion agree on the sign, and span 0.15 eV, or 47% of r²SCAN+rVV10's value.", "zero_point_term_to_add_eV": {"r²SCAN+rVV10": 0.09}}, {"quantity": "reaction energy to the lowest product found", "definition": "The same equation's energy, to the lowest product of a separate search over sites and conformers, which a learned potential proposed and DFT relaxed. No path to that product was calculated. This case's series take this value. Its route or site: by a relay. In it Si64 is bonded to F129, F127, O83 and O120; O71 is bonded to H132 and Si86; F129 is bonded to Si64; H132 is bonded to O71.", "eV": {"r²SCAN+rVV10": -0.41, "HSE06-D3(BJ)": -0.3, "rev-vdW-DF2": -0.34, "RPBE": -0.07}, "agreement": "The slab's 3 methods with dispersion agree on the sign, and span 0.11 eV, or 27% of r²SCAN+rVV10's value. RPBE, without dispersion, has the same sign as r²SCAN+rVV10."}, {"quantity": "reaction energy before anything leaves", "definition": "The energy of the path's end less that of the reactants apart.", "eV": {"r²SCAN+rVV10": -0.92, "CCSD(T) on a cluster": -0.65, "HSE06-D3(BJ)": -0.72, "rev-vdW-DF2": -0.81, "RPBE": -0.12, "ωB97M-V on a cluster": -0.73}, "agreement": "The slab's 3 methods with dispersion agree on the sign, and span 0.20 eV, or 22% of r²SCAN+rVV10's value. RPBE, without dispersion, has the same sign as r²SCAN+rVV10.", "zero_point_term_to_add_eV": {"r²SCAN+rVV10": 0.17}}, {"quantity": "desorption energy of what leaves", "definition": "The energy of the products apart less that of the path's end. It includes the surface's relaxation afterwards, and no barrier to it was searched for.", "eV": {"r²SCAN+rVV10": 0.6, "CCSD(T) on a cluster": 0.49, "HSE06-D3(BJ)": 0.56, "rev-vdW-DF2": 0.55, "RPBE": 0.13, "ωB97M-V on a cluster": 0.51}, "agreement": "The slab's 3 methods with dispersion agree on the sign, and span 0.05 eV, or 8% of r²SCAN+rVV10's value. RPBE, without dispersion, has the same sign as r²SCAN+rVV10.", "zero_point_term_to_add_eV": {"r²SCAN+rVV10": -0.08}}], "rate_constants": {"about": "log₁₀ of rates in s⁻¹ over one saddle at one site, by harmonic transition-state theory. Each takes its method's energies, and r²SCAN+rVV10's quantum vibrations of the atoms that the zero-point terms cover, with those under 50 cm⁻¹ raised to that. The spread is that of the methods with dispersion. It isn't the whole error, since tunnelling, other paths, anharmonic motion and the other atoms' entropy are left out. None is given where a barrier is too low for the theory, or from a molecule that the method binds by under 3kT. They haven't been checked against measurements, and aren't rates of growth or etching.", "tables": [{"of": "From the path's start over saddle 2. The molecule can desorb instead, so this doesn't rank gases by how readily they react. The products lie above this saddle, so the whole step can be far slower.", "rates": [{"celsius": 25, "log10_per_second": {"r²SCAN+rVV10": 8.3, "CCSD(T) on a cluster": 5.6, "HSE06-D3(BJ)": 6.0, "rev-vdW-DF2": 8.2, "RPBE": 3.4, "ωB97M-V on a cluster": 6.7}, "spread_in_decades": 2.7}, {"celsius": 250, "log10_per_second": {"r²SCAN+rVV10": 9.5, "CCSD(T) on a cluster": 7.9, "HSE06-D3(BJ)": 8.1, "rev-vdW-DF2": 9.4, "RPBE": 6.6, "ωB97M-V on a cluster": 8.5}, "spread_in_decades": 1.6}, {"celsius": 600, "log10_per_second": {"r²SCAN+rVV10": 10.1, "CCSD(T) on a cluster": 9.1, "HSE06-D3(BJ)": 9.3, "rev-vdW-DF2": 10.0, "RPBE": 8.4, "ωB97M-V on a cluster": 9.5}, "spread_in_decades": 1.0}]}]}, "notes": ["Where two minima follow each other on the path, the saddle between them wasn't located. They can differ in conformation or in bonding."], "states": {"about": "All of these are r²SCAN+rVV10's, unless a key names another method. An atom's number is its place in the cell, and a bonded neighbour is any atom within about 1.3 times the sum of the covalent radii, which at a saddle can be a mere contact. Energies count from the surface before the step, with any arriving gas far away. An imaginary wavenumber is from DFT's curvature along a direction that the optimiser's model gave, so its size is roughly a lower limit. Stiff vibrations are the harmonic ones above 1300 cm⁻¹, of the atoms around the reacting bonds alone. A slab's gap and edges are those of the whole thin slab at its k-points, surface states and underside included, so they aren't the material's own. Where a molecule has no bound empty level, its LUMO is a state of its box. The dipole is the whole cell's, and is positive where its positive end is on top. Bader's charges are from VASP's smooth valence density, in basins that critic2 found, and in tests lay up to 0.23 e from those of our DFT code (about 6% of Si's, and 10% of H's). ", "in_order": [{"state": "the surface before the step", "is": "a minimum", "lengths_Å": {"Si64–O120": 1.61}, "bonded_neighbours_Å": {"Si64": "F127 1.57, O83 1.60, O71 1.60, O120 1.61", "O120": "Si85 1.59, Si64 1.61"}, "bader_charges_e": {"Si64": 3.27, "O120": -1.62}, "gap_eV": {"r²SCAN+rVV10": 6.24, "HSE06-D3(BJ)": 7.43}, "band_edges_from_the_vacuum_eV": {"r²SCAN+rVV10": {"highest_filled": -8.63, "lowest_empty": -2.39}, "HSE06-D3(BJ)": {"highest_filled": -9.56, "lowest_empty": -2.13}}, "dipole_e_Å": -0.46, "angles_deg": {"Si64–O120–Si85": 134}}, {"state": "the first arriving gas", "is": "a molecule of HF", "lengths_Å": {"F129–H130": 0.92}, "stiff_vibrations_per_cm": [4055], "bonded_neighbours_Å": {"F129": "H130 0.92", "H130": "F129 0.92"}, "bader_charges_e": {"F129": -0.77, "H130": 0.77}, "homo_lumo_gap_eV": {"r²SCAN+rVV10": 9.72, "HSE06-D3(BJ)": 10.73}}, {"state": "the second arriving gas", "is": "a molecule of NH₃", "lengths_Å": {"N131–H132": 1.01}, "stiff_vibrations_per_cm": [1663, 1665, 3449, 3570, 3574], "bonded_neighbours_Å": {"N131": "H133 1.01, H132 1.01, H134 1.01", "H132": "N131 1.01"}, "bader_charges_e": {"N131": -1.23, "H132": 0.41}, "homo_lumo_gap_eV": {"r²SCAN+rVV10": 6.21, "HSE06-D3(BJ)": 6.75}}, {"state": "the path's start", "is": "a minimum", "energy_eV": -1.06, "lengths_Å": {"Si64–F129": 3.68, "N131–H130": 1.56, "O120–H132": 3.36, "F129–H130": 0.99, "N131–H132": 1.01, "Si64–O120": 1.62}, "stiff_vibrations_per_cm": [1651, 1658, 2740, 3442, 3555, 3571], "bonded_neighbours_Å": {"Si64": "F127 1.57, O83 1.59, O71 1.61, O120 1.62", "O120": "Si85 1.60, Si64 1.62", "F129": "H130 0.99", "H130": "F129 0.99", "N131": "H133 1.01, H132 1.01, H134 1.02", "H132": "N131 1.01"}, "bader_charges_e": {"Si64": 3.27, "O120": -1.62, "F129": -0.82, "H130": 0.73, "N131": -1.26, "H132": 0.45, "sum over the atoms from the gas": 0.0}, "gap_eV": {"r²SCAN+rVV10": 5.63, "HSE06-D3(BJ)": 6.74}, "dipole_e_Å": -0.37}, {"state": "saddle 1", "is": "a saddle", "energy_eV": -0.89, "lengths_Å": {"Si64–F129": 2.18, "N131–H130": 1.34, "O120–H132": 3.05, "F129–H130": 1.09, "N131–H132": 1.02, "Si64–O120": 1.63}, "angles_deg": {"H130–F129–Si64": 113, "O120–Si64–F129": 81, "F129–H130–N131": 177, "H132–N131–H130": 111, "N131–H132–O120": 89, "Si64–O120–H132": 106}, "stiff_vibrations_per_cm": [1367, 1447, 1560, 1651, 1672, 3429, 3538, 3577], "bonded_neighbours_Å": {"Si64": "F127 1.58, F129 2.18, O83 1.61, O120 1.63, O71 1.66", "O120": "Si85 1.59, Si64 1.63", "F129": "H130 1.09, Si64 2.18", "H130": "F129 1.09, N131 1.34", "N131": "H133 1.01, H132 1.02, H134 1.02, H130 1.34", "H132": "N131 1.02"}, "bader_charges_e": {"Si64": 3.27, "O120": -1.62, "F129": -0.8, "H130": 0.68, "N131": -1.27, "H132": 0.48}, "gap_eV": {"r²SCAN+rVV10": 6.04, "HSE06-D3(BJ)": 7.23}, "dipole_e_Å": 0.03}, {"state": "intermediate 1", "is": "a minimum", "energy_eV": -1.02, "lengths_Å": {"Si64–F129": 1.78, "N131–H130": 1.09, "O120–H132": 2.98, "F129–H130": 1.41, "N131–H132": 1.02, "Si64–O120": 1.66}}, {"state": "intermediate 2", "is": "a minimum", "energy_eV": -1.03, "lengths_Å": {"Si64–F129": 1.64, "N131–H130": 1.02, "O120–H132": 1.65, "F129–H130": 3.29, "N131–H132": 1.07, "Si64–O120": 1.84}, "bonded_neighbours_Å": {"Si64": "F129 1.64, F127 1.64, O71 1.65, O83 1.65, O120 1.84", "O120": "Si85 1.59, Si64 1.84", "F129": "Si64 1.64", "H130": "N131 1.02", "N131": "H134 1.02, H133 1.02, H130 1.02, H132 1.07", "H132": "N131 1.07"}, "bader_charges_e": {"Si64": 3.28, "O120": -1.58, "F129": -0.85, "H130": 0.54, "N131": -1.3, "H132": 0.58}, "gap_eV": {"r²SCAN+rVV10": 5.88, "HSE06-D3(BJ)": 7.06}, "dipole_e_Å": 0.05}, {"state": "saddle 2", "is": "a saddle", "energy_eV": -0.85, "lengths_Å": {"Si64–F129": 1.59, "N131–H130": 1.01, "O120–H132": 1.22, "F129–H130": 2.85, "N131–H132": 1.29, "Si64–O120": 2.31}, "angles_deg": {"H130–F129–Si64": 89, "O120–Si64–F129": 77, "F129–H130–N131": 70, "H132–N131–H130": 109, "N131–H132–O120": 174, "Si64–O120–H132": 91}, "imaginary_wavenumber_per_cm": 297, "stiff_vibrations_per_cm": [1477, 1574, 1658, 1682, 3445, 3564, 3574], "bonded_neighbours_Å": {"Si64": "F129 1.59, F127 1.60, O83 1.62, O71 1.62", "O120": "H132 1.22, Si85 1.59", "F129": "Si64 1.59", "H130": "N131 1.01", "N131": "H133 1.01, H134 1.01, H130 1.01, H132 1.29", "H132": "O120 1.22, N131 1.29"}, "bader_charges_e": {"Si64": 3.27, "O120": -1.5, "F129": -0.84, "H130": 0.48, "N131": -1.28, "H132": 0.6}, "gap_eV": {"r²SCAN+rVV10": 5.88, "HSE06-D3(BJ)": 7.07}, "dipole_e_Å": -0.03}, {"state": "the path's end", "is": "a minimum", "energy_eV": -0.92, "lengths_Å": {"Si64–F129": 1.57, "N131–H130": 1.01, "O120–H132": 1.04, "F129–H130": 2.8, "N131–H132": 1.6, "Si64–O120": 2.71}, "stiff_vibrations_per_cm": [1365, 1645, 1656, 2377, 3453, 3572, 3587], "bonded_neighbours_Å": {"Si64": "F129 1.57, F127 1.58, O83 1.60, O71 1.61", "O120": "H132 1.04, Si85 1.59", "F129": "Si64 1.57", "H130": "N131 1.01", "N131": "H134 1.01, H133 1.01, H130 1.01", "H132": "O120 1.04"}, "bader_charges_e": {"Si64": 3.27, "O120": -1.51, "F129": -0.84, "H130": 0.44, "N131": -1.24, "H132": 0.66}, "gap_eV": {"r²SCAN+rVV10": 5.85, "HSE06-D3(BJ)": 6.92}, "dipole_e_Å": -0.08}, {"state": "the surface after the step", "is": "a minimum", "lengths_Å": {"Si64–F129": 1.57, "O120–H132": 0.97, "Si64–O120": 2.78}, "stiff_vibrations_per_cm": [3713], "bonded_neighbours_Å": {"Si64": "F129 1.57, F127 1.57, O83 1.60, O71 1.62", "O120": "H132 0.97, Si85 1.61", "F129": "Si64 1.57", "H132": "O120 0.97"}, "bader_charges_e": {"Si64": 3.28, "O120": -1.46, "F129": -0.84, "H132": 0.67}, "gap_eV": {"r²SCAN+rVV10": 5.95, "HSE06-D3(BJ)": 7.14}, "band_edges_from_the_vacuum_eV": {"r²SCAN+rVV10": {"highest_filled": -8.38, "lowest_empty": -2.44}, "HSE06-D3(BJ)": {"highest_filled": -9.32, "lowest_empty": -2.18}}, "dipole_e_Å": -0.5}, {"state": "the leaving gas", "is": "a molecule of NH₃", "lengths_Å": {"N131–H130": 1.01}, "stiff_vibrations_per_cm": [1661, 1662, 3443, 3564, 3565], "bonded_neighbours_Å": {"H130": "N131 1.01", "N131": "H134 1.01, H133 1.01, H130 1.01"}, "bader_charges_e": {"H130": 0.39, "N131": -1.2}, "homo_lumo_gap_eV": {"r²SCAN+rVV10": 6.21, "HSE06-D3(BJ)": 6.76}}]}, "structures": {"about": "Positions in Å of the reacting groups and the atoms that hold them, with the vacuum along +z. The minima and saddles are r²SCAN+rVV10's. The slab is periodic in its plane, so two bonded atoms may be printed a cell apart."}, "notes_on_the_results": {"doubts": ["Its highest filled level lies at its back."]}, "run_times": ["search for the lowest product with the learned potential PET-MAD and D3(BJ), 3 runs (128 to 134 atoms): 300 to 605 s each on 16 vCPUs (AMD EPYC, Intel Xeon).", "relaxations with the learned potential PET-MAD and D3(BJ), 2 runs (128 atoms): 49 to 344 s each on 8 vCPUs (AMD EPYC).", "search for the step's paths with the learned potential PET-MAD and D3(BJ) (134 atoms): 7,203 s on 16 vCPUs (AMD EPYC).", "starts for a second search with the learned potential PET-MAD and D3(BJ) (134 atoms): 336 s on 8 vCPUs (Intel Xeon).", "searches for saddles and their ends with a learned potential, and not DFT (134 atoms): 112 s on one shared H100.", "single points on a second search's paths with the learned potential PET-MAD and D3(BJ) (134 atoms): 154 s on 4 vCPUs (AMD EPYC).", "first guesses at the step's saddles with the learned potential PET-MAD and D3(BJ) (130 atoms): 462 s on 16 vCPUs (AMD EPYC).", "relaxations with a learned potential, and not DFT (130 atoms): 24 s on one shared H100.", "checks of the proposed structures with the learned potential PET-MAD and D3(BJ) (130 atoms): 18 s on 8 vCPUs (Intel Xeon).", "search for adsorbed complexes with the learned potential PET-MAD and D3(BJ), 2 runs (134 atoms): 714 to 801 s each on 16 vCPUs (AMD EPYC).", "single points of a molecule or a capped cluster in HSE06-D3(BJ), ωB97M-V, r²SCAN+rVV10, in a triple-zeta basis, in PySCF, 10 runs (2 to 17 atoms): 8 to 117 s each on 8 vCPUs (AMD EPYC, Intel Xeon).", "CCSD(T) of a molecule or a capped cluster in a triple-zeta basis, with MP2 in a quadruple-zeta one, in PySCF, 4 runs (2 to 11 atoms): 7 to 104 s each on 8 vCPUs (AMD EPYC).", "CCSD(T) of a molecule or a capped cluster in a triple-zeta basis, with MP2 in a quadruple-zeta one, in PySCF, 6 runs (13 to 17 atoms): 140 to 483 s each on 16 vCPUs (AMD EPYC, Intel Xeon)."]}